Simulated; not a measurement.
{"formula": "TlBeGaCl4", "space_group": "P2_1/m", "property": "effective masses", "method": {"name": "r²SCAN+rVV10 without spin–orbit coupling or phonons, as the bare bands' conductivity masses, averaged over each edge's carriers at 300 K", "program": "The DFT code and BoltzTraP2 26.3.1", "known_error": "In our tests against HSE06 with spin–orbit coupling, r²SCAN's mean masses were 8% off for the electrons of 12 semiconductors and 13% off for the holes of nine, which were mostly too light."}, "notes": ["A carrier's mass is the harmonic mean over directions.", "The distance to the next band is the least at one k-point, among the states within 0.1 eV of the edge.", "Spin–orbit coupling on its heavy atoms can change the masses markedly.", "Coordinates of k are in the reciprocal axes of the conventional cell.", "The remaining notes are on the crystal's structure and ground state.", "Without spin–orbit coupling, the gap in r²SCAN+rVV10 of a halide of Tl or Pb is typically about 10% too narrow."], "values": {"electron_mass_mₑ": 0.62, "electron_masses_by_direction_mₑ": {"along b": 0.52, "at 14° from a": 0.55, "at 14° from the normal to the ab plane": 0.9}, "electron_density_of_states_mass_mₑ": 0.98, "effective_density_of_conduction_states_at_300_K_per_cm3": 2.4e+19, "conduction_bottom_at": "near k = (0.5, 0.33, 0)", "distance_to_the_next_conduction_band_eV": 0.15, "hole_mass_mₑ": 1.3, "hole_masses_by_direction_mₑ": {"at 6° from a": 0.54, "at 6° from the normal to the ab plane": 2.9, "along b": 5.2}, "hole_density_of_states_mass_mₑ": 2.0, "effective_density_of_valence_states_at_300_K_per_cm3": 7.1e+19, "valence_top_at": "zone-boundary point k = (0.5, 0, 0)", "distance_to_the_next_valence_band_eV": 0.15}, "structure": {"cell": {"a": 6.127, "b": 6.63, "c": 9.114, "beta": 112.37}, "sites": [["Tl", "2e", 0.16, 0.25, 0.4046], ["Be", "2e", 0.6854, 0.25, 0.7809], ["Ga", "2e", 0.3003, 0.25, 0.982], ["Cl", "2e", 0.867, 0.25, 0.0231], ["Cl", "2e", 0.9199, 0.25, 0.6739], ["Cl", "4f", 0.5183, 0.5023, 0.2824]], "relaxed_in": "r²SCAN+rVV10", "starting_structure": "a calculated one from the Alexandria database"}, "ground_state": {"method": "r²SCAN+rVV10", "program": "dft", "energy_above_hull_meV_per_atom": 52, "magnetic_order": "none"}, "run_times": {"this_property": ["r²SCAN+rVV10 single point with band energies, 6 runs (14 atoms, 24 k-points): from 9 s (bands at 55 k-points) to 31 s (bands at 320 k-points) on 16 vCPUs (Intel Xeon), summing to 2.0 min.", "BoltzTraP2, band interpolation and Boltzmann transport (14 atoms, 4 bands, 569 irreducible k-points): 20 s on 4 vCPUs (AMD EPYC).", "Together these used 33 vCPU-minutes."]}}